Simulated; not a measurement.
{"formula": "TaNbB", "space_group": "Cmcm", "property": "surface energy and work function", "of": {"face": "(0 1 0)", "terminations": ["Ta, with Ta at 1.65 Å beneath it as cut", "Nb, with B at 0.78 Å beneath it as cut"]}, "method": {"name": "r²SCAN on a slab", "program": "dft", "known_error": "In our r²SCAN tests, work functions were 0.2 eV too low on average and up to 0.7 (37 faces of 16 crystals), and five elements' mean surface energies within 21% of measurement; compounds' are untested."}, "notes": ["The surface stress is rough: in our test on one face of a metal, it went from 0.8 to 1.9 N/m with the mesh and the thickness.", "The cut breaks 47.5 Ta–Nb (2.91 to 3.43 Å) and 9.5 Ta–B (2.57 Å) bonds per nm², for the two new faces together.", "The slab's two sides differ, so its energy and stress are their means, and any pair of numbers is in the order of the terminations.", "The slab is bare and stoichiometric. A learned potential (PET-OMat) chose its cut and starting positions, from which r²SCAN relaxed it, with its middle held. A reconstruction may have been missed, and no other thickness was tried.", "The values leave out spin–orbit coupling."], "values": {"mean_surface_energy_J_per_m2": 3.27, "work_function_eV": [3.95, 3.91], "mean_tensile_surface_stress_averaged_over_directions_N_per_m": 3.2, "outer_atoms_move_out_from_slab_middle_A": [{"Ta": -0.14}, {"Nb": -0.07}]}, "structure": {"cell": {"a": 3.302, "b": 15.577, "c": 3.191}, "sites": [["Ta", "4c", 0, 0.1972, 0.25], ["Nb", "4c", 0, 0.4173, 0.25], ["B", "4c", 0, 0.0325, 0.25]], "relaxed_in": "r²SCAN", "starting_structure": "a calculated one from the Open Quantum Materials Database", "slab": {"atoms": 12, "thickness_A": 15.6, "surface_cell": {"a": 3.19, "b": 3.3, "gamma": 90.0}}}, "ground_state": {"method": "r²SCAN", "program": "dft", "energy_above_hull_meV_per_atom": 34, "magnetic_order": "none"}, "run_times": {"this_property": ["The learned potential PET-OMat, first guess at the structure, which DFT may not use (6 atoms): 7 s on 4 vCPUs (Intel Xeon).", "The learned potential PET-OMat, screening and relaxations of candidate slabs, 4 runs (at most 112 atoms): from 26 s (1 face) to 2.2 min (14 faces) on 16 vCPUs, summing to 3.8 min.", "r²SCAN relaxation in a fixed cell, 3 runs (cell with vacuum): from 17 s (12 atoms, 132 k-points, 5 steps) to 82 s (30 atoms, 60 k-points, 6 steps) on 16 vCPUs (Intel Xeon), summing to 3.0 min.", "r²SCAN single point, 6 runs: from 15 s (6 atoms, 2,499 k-points) to 84 s (30 atoms, 119 k-points, cell with vacuum) on 16 vCPUs (Intel Xeon), summing to 3.9 min.", "Together these used 2.8 vCPU-hours.", "These runs were for 3 cuts of its faces together."]}}